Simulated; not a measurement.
{"formula": "Sc2RuGa", "space_group": "P4/mmm", "property": "Mössbauer parameters", "of": {"nucleus": "99Ru"}, "method": {"name": "r²SCAN", "program": "dft", "known_error": "In our tests its isomer shifts missed 11 measured ones by 0.06 mm/s on average, of a range of 1.9."}, "notes": ["The parameters are for atoms at rest. Velocities are for the γ ray of 89.4 keV. The coupling is eQVzz, for the excited level's tabulated quadrupole moment Q of +231 mb (Stone, IAEA, INDC(NDS)-0833, 2021).", "The isomer shift is against Ru metal, from the density at the nucleus by a straight line that is fitted to the measured shifts of 11 sites. Four of those are complex ions, which we calculated in salts of our own choice. We haven't compared this nucleus's calculated couplings with measured ones."], "caution": "The crystal's structure or ground state is in some doubt; see the notes after the results.", "structure": {"cell": {"a": 4.559, "c": 3.335}, "sites": [["Sc", "2e", 0, 0.5, 0.5], ["Ru", "1a", 0, 0, 0], ["Ga", "1c", 0.5, 0.5, 0]], "relaxed_in": "r²SCAN", "starting_structure": "a calculated one from the Open Quantum Materials Database"}, "values": {"sites": {"Ru": {"isomer_shift_mm_per_s": -0.07, "quadrupole_coupling_mm_per_s": -0.29, "Vzz_1e21_V_per_m2": -3.8, "asymmetry": 0, "Vzz_axis": "along c"}}}, "ground_state": {"method": "r²SCAN", "program": "dft", "energy_above_hull_meV_per_atom": 47, "magnetic_order": "none"}, "notes_on_the_results": {"notes": ["By Löwdin's projections, Ru's d orbitals hold 7.51 electrons, and dxy + dx²−y² − (dxz + dyz)/2 − dz² is −0.01, with z along the axis of Vzz. These counts move charge from anions to cations, so they compare only between sites with like neighbours, and to about 0.03 electron. A positive imbalance makes Vzz more positive, but uneven p orbitals, which aren't counted, often outweigh it.", "The remaining notes are on the crystal's structure and ground state.", "The crystal lies 47 meV per atom above another structure of this formula, one built by analogy with a form of Sc₂RuIn, in space group P4/mmm too but with its atoms arranged differently."]}, "run_times": {"this_property": ["r²SCAN single point with electric field gradients (4 atoms, 14,256 k-points): 15 s on 16 vCPUs (Intel Xeon).", "r²SCAN single point with electric field gradients (4 atoms, 5,508 k-points): 38 s on 4 vCPUs (Intel Xeon).", "r²SCAN single point (4 atoms, 3,146 k-points): 13 s on 4 vCPUs (AMD EPYC).", "Together these used 7.4 vCPU-minutes."]}}